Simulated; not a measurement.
{"formula": "Sr3Pd4Sn2As2", "space_group": "P-3m1", "property": "optical response and colour of a metal", "method": {"name": "r²SCAN", "program": "dft", "known_error": "In our tests on 21 metals, its reflectance near 633 nm missed the measured one by 4 percentage points in the median, but by 19 to 28 in copper, TiN and AuAl₂, and in an earlier test by 38 in VN."}, "notes": ["The spectrum is that of independent particles, without local fields or spin–orbit coupling. The free electrons' damping isn't calculated, but taken as 0.1 eV. The transitions between bands are smeared by 0.1 eV, and their lifetimes, which would smooth peaks and dips, are left out.", "A reflectance is a flat surface's at normal incidence, and the colour is that of its mirror reflection in daylight. They and ε are means over polarisations. The film is free-standing and has that mean ε, and the sunlight is AM1.5G. The sphere is far smaller than the wavelength, and a value for a range is a mean over photon energy. The dip is the lowest clear local minimum from 390 to 750 nm, and its place is only rough.", "The lowest plasmon is taken as the first energy at which ε₁ rises through zero with an ε₂ under 2, or under 5 if that zero is sharp. The strongest peak of energy loss can lie far higher. Over 8 eV ε₁ often grazes zero, so the plasmon can be many eV wide, and another zero could have counted. Its energy hasn't been tested against measurement."], "values": {"unscreened_plasma_energy_of_free_electrons_eV": 3.94, "least_unscreened_plasma_energy_over_polarisations_eV": 0.43, "polarisation_of_plasmon_and_onset": "across c", "lowest_plasmon_eV": 12.34, "interband_onset_eV": null, "reflectance_percent": {"450 nm": 41, "550 nm": 39, "633 nm": 55, "650 nm": 56}, "permittivity_at_633_nm": {"ε1": -5.1, "ε2": 9.2}, "dip_in_reflectance": {"wavelength_nm": 530, "reflectance_percent": 38}, "interband_ε2": {"0.5 eV": 19, "0.75 eV": 47, "1 eV": 32, "1.25 eV": 15, "1.5 eV": 10, "2 eV": 7.8, "3 eV": 11, "5 eV": 4.5}, "plasmonic_quality_−ε1/ε2_at_633_nm": 0.55, "colour_CIELAB": {"L*": 70, "a*": 10, "b*": -1, "C*": 10}, "sunlight_absorbed_by_an_opaque_piece_percent": 44, "daylight_through_a_10_nm_film_percent": 49, "width_of_hyperbolic_range_eV": 0.2, "absorption_of_a_small_sphere_in_water_um2_per_um3": {"400 to 700 nm": 24, "700 to 1350 nm": 7.6}, "mean_interband_ε2_from_800_to_2500_nm": 27}, "structure": {"cell": {"a": 4.437, "c": 15.744}, "sites": [["Sr", "1a", 0, 0, 0], ["Sr", "2c", 0, 0, 0.2633], ["Pd", "2d", "1/3", "2/3", 0.1335], ["Pd", "2d", "1/3", "2/3", 0.6015], ["Sn", "2d", "1/3", "2/3", 0.4322], ["As", "2d", "1/3", "2/3", 0.8599]], "relaxed_in": "r²SCAN", "starting_structure": "a calculated one from the Alexandria database"}, "ground_state": {"method": "r²SCAN", "program": "dft", "energy_above_hull_meV_per_atom": 95, "magnetic_order": "none"}, "notes_on_the_results": {"notes": ["The free electrons' plasma energy is 3.94 eV (4.8 across c and 0.4 along c). The plasmon is given for light polarised across c, where the crystal conducts best. That polarisation's ε₁ first rises through zero at 2.56 eV, but with an ε₂ of 7.4 that is too damped to count as a plasmon. The lowest zero that is sharp, or has little loss, is the plasmon at 12.34 eV.", "Up to 8 eV, the mean ε₂ of the transitions between bands has local peaks of 51 at 0.8 eV and 13 at 2.8 eV. For light polarised across c, the ε₂ of the transitions between bands is already over 1 at 0.3 eV, the lowest energy that is looked at, so no onset is given. A clear window, in which it stays under 1 just above the plasmon, is looked for only where the plasmon lies under 5 eV.", "At 633 nm, depending on the polarisation, it reflects 58% across c and 49% along c, a contrast of 9 points.", "Between 0.5 and 5 eV, a small sphere of it in water absorbs with its most prominent peak at 2.04 eV, where its cross-section for each volume is 27 μm² per μm³ and ε is 0.03 + 5.0i for the polarisation that absorbs most. By 5 eV that cross-section has risen further, to 67. The sphere's plasmon needs ε₁ near −3.5 and a small ε₂.", "From 0.3 eV, the lowest energy that is looked at, to 0.50 eV the crystal is hyperbolic: ε₁ is negative for one polarisation and positive for another, and in both larger in size than ε₂. The loss matters least at 0.30 eV, where ε is −190 + 95i across c and 31 + 4.5i along c. Its upper end is set by the negative ε₁, and just beyond it ε is −43 + 45i across c."]}, "run_times": {"this_property": ["r²SCAN single point with independent-particle optics (11 atoms, 300 k-points, 192 bands, k·p interpolation between the k-points): 3.5 min on 4 vCPUs (Intel Xeon)."]}}